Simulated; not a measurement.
{"formula": "SrMg5P4", "space_group": "P-3m1", "property": "spin–orbit splittings at the band edges", "method": {"name": "r²SCAN with spin–orbit coupling", "program": "dft", "known_error": "In our tests on 11 semiconductors with no atom heavier than tellurium, r²SCAN's split-off energies were typically 5% under the measured ones (in Carrier and Wei, arXiv:cond-mat/0403409), while its gaps are usually too narrow, and its spin splittings have had only one test against measurement (Sakano et al., arXiv:1205.3005)."}, "notes": ["The bands, and so the gap, were made self-consistent with spin–orbit coupling, with no atom moved.", "The crystal has an inversion, which with time reversal keeps every level twofold, so no band's spins are split.", "The remaining notes are on the crystal's structure and ground state.", "The gap in r²SCAN is typically 20 to 30% too narrow, by our tests."], "values": {"r²SCAN_gap_without_the_coupling_eV": 1.61, "r²SCAN_gap_with_the_coupling_eV": 1.61, "valence_top_at": "Γ", "conduction_bottom_at": "L", "valence_spin_splitting_meV": 0, "valence_spin_splitting_coefficient_α_eV_Å": 0, "conduction_spin_splitting_meV": 0, "conduction_spin_splitting_coefficient_α_eV_Å": 0}, "structure": {"cell": {"a": 4.221, "c": 13.795}, "sites": [["Sr", "1a", 0, 0, 0], ["Mg", "1b", 0, 0, 0.5], ["Mg", "2d", "1/3", "2/3", 0.1974], ["Mg", "2d", "1/3", "2/3", 0.666], ["P", "2d", "1/3", "2/3", 0.3894], ["P", "2d", "1/3", "2/3", 0.8585]], "relaxed_in": "r²SCAN", "starting_structure": "a calculated one, made by putting other elements into a structure from the Materials Project or the Crystallography Open Database and relaxing it with the learned potential PET-OMat"}, "ground_state": {"method": "r²SCAN", "program": "dft", "energy_above_hull_meV_per_atom": 25, "magnetic_order": "none"}, "notes_on_the_results": {"notes": ["Without the coupling, the valence edge at Γ has three levels within 265 meV. With it, the second pair of levels there lies 248 meV lower than the first, and the third 289 meV lower. The closest fit to one threefold level has a split-off energy of 57 meV. That doesn't count as a value, since unrelated levels can fit an energy so far under their spread by chance.", "Without the coupling, the conduction edge isn't a threefold level that lies clear of the other bands, so it gets no split-off energy."]}, "run_times": {"this_property": ["r²SCAN+SOC single point with band energies (10 atoms, 72 k-points, with a search for the band edges over many further k-points): 7 s on 16 vCPUs (AMD EPYC)."]}}